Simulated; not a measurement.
{"formula": "K6Co2O7", "space_group": "P2_1/c", "property": "surface energy and band edges", "of": {"face": "(1 0 -2)", "termination": "O, with K at 0.11 Å beneath it as cut"}, "method": {"name": "r²SCAN+U (U = 2.3 eV on Co) on a slab, with HSE06 for the band edges that are marked so", "program": "dft", "known_error": "Magnets with a gap are untested, and on ten faces of other crystals ionisation energies were on average 0.8 eV too low in r²SCAN and 0.4 eV off in HSE06, and up to 1.7 and 1.1 too low. No slab in those tests had a U."}, "notes": ["The slab was started in the crystal's magnetic order, and no other was tried at the face.", "The band edges are the crystal's own, and leave out the face's states in the gap.", "The moments are sizes, for each element's outermost atoms, however deep those lie. Each is within a sphere whose radius is about 0.4 of its atom's shortest bond, so a change in that bond at the face changes the value by that alone.", "The cut breaks 15.4 K–O (2.65 to 2.76 Å) bonds per nm², for the two new faces together.", "With a U, the d or f electrons at a face may have several states, and no other was sought.", "The slab is bare and stoichiometric. A learned potential (PET-OMat) chose its cut and starting positions, from which r²SCAN+U relaxed it, with its middle held. A reconstruction may have been missed.", "The remaining notes are on the crystal's structure and ground state.", "In our tests on oxides, the gap in r²SCAN with a U missed measured ones by 0.5 eV on average, and was about as often too wide as too narrow.", "r²SCAN+U can choose the wrong magnetic order, or give one to a crystal that really has none."], "structure": {"cell": {"a": 6.551, "b": 9.07, "c": 11.023, "beta": 124.07}, "sites": [["K", "4e", 0.0808, 0.204, 0.2134], ["K", "4e", 0.3046, 0.5259, 0.0591], ["K", "4e", 0.4385, 0.1513, 0.0703], ["Co", "4e", 0.1883, 0.6428, 0.6357], ["O", "2a", 0, 0, 0], ["O", "4e", 0.0041, 0.1987, 0.4303], ["O", "4e", 0.2508, 0.5922, 0.8087], ["O", "4e", 0.4658, 0.6655, 0.6428]], "relaxed_in": "r²SCAN+U (U = 2.3 eV on Co)", "starting_structure": "a calculated one from the Materials Project", "slab": {"atoms": 90, "thickness_A": 15.7, "surface_cell": {"a": 9.07, "b": 11.46, "gamma": 90.0}}}, "values": {"surface_energy_J_per_m2": 0.35, "ionisation_energy_eV": 3.8, "electron_affinity_eV": 1.91, "ionisation_energy_hse06_eV": 4.66, "electron_affinity_hse06_eV": 1.43, "gap_at_face_eV": 1.76, "filled_surface_states_above_valence_top_eV": 0.14, "tensile_surface_stress_averaged_over_directions_N_per_m": 0.5, "outer_atoms_move_out_from_slab_middle_A": {"O": -0.01}, "moment_within_spheres_of_topmost_atoms_μB": {"O": 0.46, "Co": 2.89}, "their_moment_within_spheres_in_the_crystal_μB": {"O": 0.42, "Co": 2.91}}, "ground_state": {"method": "r²SCAN+U", "program": "dft", "energy_above_hull_meV_per_atom": 0, "magnetic_order": "antiferromagnetic"}, "run_times": {"this_property": ["The learned potential PET-OMat, first guess at the structure, which DFT may not use (30 atoms): 13 s on 4 vCPUs (AMD EPYC).", "The learned potential PET-OMat, screening and relaxations of candidate slabs, 4 runs: from 72 s (at most 96 atoms, 1 face) to 7.2 min (at most 96 atoms, 12 faces) on 16 vCPUs (AMD EPYC), summing to 17 min.", "r²SCAN+U relaxation in a fixed cell, 10 runs (spin-polarised, cell with vacuum): from 80 s (60 atoms, 4 k-points, 6 steps) to 18 min (90 atoms, 12 k-points, 8 steps) on 16 vCPUs, summing to 54 min.", "r²SCAN+U single point, 23 runs (spin-polarised): from 36 s (30 atoms, 36 k-points) to 8.8 min (90 atoms, 12 k-points, cell with vacuum) on 16 vCPUs, summing to 96 min.", "r²SCAN+U single point, 2 runs (90 atoms, 54 k-points, spin-polarised, cell with vacuum): 14 to 18 min each on 32 vCPUs (Intel Xeon).", "r²SCAN+U single point with band energies, 6 runs (spin-polarised): from 21 s (30 atoms, 16 k-points, bands at 1 k-point) to 11 min (90 atoms, 12 k-points, bands at 17 k-points, cell with vacuum) on 16 vCPUs, summing to 35 min.", "HSE06 single point (30 atoms, 16 k-points, spin-polarised): 86 s on 32 vCPUs (Intel Xeon).", "HSE06 single point, 2 runs (60 atoms, 4 k-points, spin-polarised, cell with vacuum): 2.8 to 6.8 min each on 16 vCPUs.", "HSE06 single point with band energies (30 atoms, 16 k-points, bands at 1 k-point, spin-polarised): 79 s on 32 vCPUs (AMD EPYC).", "Together these used 75 vCPU-hours.", "These runs were for 7 cuts of its faces together."]}}